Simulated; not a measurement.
{"property": "core-level binding energies and their shifts (XPS)", "surface": "bare GaN(10-10)", "species": "SiH2I2 (diiodosilane), adsorbed whole. 2 of its I are each bonded to 1 Ga of the surface.", "structure_from": "r²SCAN+rVV10 in our DFT code relaxed it, after a search with a learned potential. It's the lowest structure found in which the adsorbate stays whole, but the search also met a lower product of a reaction. In that functional it lies at -1.03 eV from the clean slab and the free adsorbate.", "series": ["Core levels after adsorption of the disubstituted silanes, SiH2X2, on bare GaN(10-10), changing the group X", "Core levels after adsorption of SiH2I2 on the bare nonpolar faces of hexagonal semiconductors, changing the compound"], "slab": "The slab was cut from the bulk crystal, with 4 bilayers and a bare, relaxed back. The lowest 2 are held. Here its cell has 48 Ga, 48 N, Si, 2 H and 2 I in all, on 0.99 nm², which makes 1.01 of the added species per nm².", "definition": "A binding energy is the energy that takes one electron out of that atom's core shell, with the other electrons relaxed and the nuclei held, as in the main line of an X-ray photoelectron spectrum (XPS). It counts from the clean face's vacuum level, with the substrate's own lines held where they are on the clean face, as spectra are aligned in practice. A measured spectrum counts from the sample's Fermi level, and so lies several eV lower, so it's the distances between the lines here, the substrate's included, that compare with one. A shift is this line less the other, so that a positive one is a higher binding energy. Its initial-state part is the change in the depth of the shell's Kohn–Sham level without a hole, and its final-state part is the rest, which is negative where the hole is better screened. Satellites, multiplets and vibrations are left out.", "method": "Plane-wave PAW DFT in VASP 6.6.1, in r²SCAN, HSE06 and PBEsol, all on that one structure, with a cutoff of 450 eV, real-space projectors, Gaussian smearing of 0.05 eV, the Γ point, and the Coulomb kernel cut off across the vacuum. The PAW files are Ga_d, N_GW, Si_GW, H and I. Each energy is the difference of two self-consistent total energies, with and without the hole (ΔSCF). The hole is spherical and has no spin, and the rest of the core is frozen. The runs have no spin. The electron leaves the slab. Our own classical correction turns the thin slab, with a hole in every cell, into a thick solid with one hole. It treats the hole as a charge in a layered dielectric (after Komsa and Pasquarello, Phys. Rev. Lett. 110, 095505, 2013), whose permittivity is the slab's own answer to a field in r²SCAN. With a hole the bands' fillings are held, with few or no empty bands, so VASP's warnings of too few bands and of their order are expected. The energy is minimised until a step gains under 3 meV, or for at most 16 steps (twice, if those still gain over 30), in PBEsol from the ground state's orbitals, and then in each other functional from the last one's. That aims at the state which grows out of the ground state, though where the hole pulls an empty level down, electrons can drift into it. Charges are Bader's, from critic2, and count the hole's own. They're only a rough guide to a shift, since a hole makes its atom's basin swell, and the border between two atoms of one element moves easily. So a species' gain of Bader electrons overstates what the hole draws from the slab, most of all where its atom is bonded to the surface. A bond here is a distance within about 0.4 Å of the sum of two covalent radii.", "scale": "The calculation gives only differences, so each functional is made to match one measured line of each element, which no shift depends on: Si 2p3/2 at 107.1 eV in SiH4 gas (our estimate from the 107.3 eV that Ozaki et al., 2016 give for Si 2p, which we take for the doublet's centre); I 3d5/2 at 627.56 eV in HI gas (as given by Beach, 1985); Ga 2p3/2 at 1116.4 eV from the Fermi level in gallium (as given by the X-Ray Data Booklet), with HSE06 made to match r²SCAN on GaMe3 gas instead; N 1s at 405.52 eV in NH3 gas (as given by Jana and Herbert, 2023). ", "known_errors": "Our lab check was on OH, water and small molecules on oxides, half of them on TiO₂. r²SCAN missed 14 measured shifts between two lines of one element in one sample by 0.30 eV on average, or 11% of their mean size (HSE06 by 0.31 eV and PBEsol by 0.29 eV), and by 1.1 at most, and had the right sign in 14 of the 14 of 0.2 eV or more. It missed 4 distances between lines of unlike elements by 0.34 eV on average, or 0.16% (HSE06 by 0.26 eV and PBEsol by 0.53 eV), and by 0.5 at most. That met our own marks. It had no case like this one, with such a species on this sort of substrate, so these values' errors may be larger. The scale of Ga is set in a metallic crystal, and carries over to other materials less well. On such scales r²SCAN's binding energies of gases were off from measurements by -0.1 to +0.1 eV for Sn, -1.2 to -0.3 eV for Ti, -1.1 to -0.3 eV for Cr, +0.3 to +0.4 eV for Fe and +0.2 to +0.9 eV for Co (at most 0.3%), and no other element was tested. A distance between such a line and another element's has that error too, and shifts between like compounds should be surer. On the molecules by which we chose the PAW files, r²SCAN's shifts differed on average from those of all-electron PySCF, whose whole core relaxes, by 0.18 eV for Si (7%; 6 molecules; 0.11 eV in the final-state part alone), 0.05 eV for I (1%; 3 molecules; 0.32 eV in the final-state part alone), 0.04 eV for Ga (2%; 4 molecules; 0.29 eV in the final-state part alone) and 0.04 eV for N (1%; 8 molecules; 0.02 eV in the final-state part alone). In tests on a few insulators and semiconductors, a line moved by 0.03 eV on average and 0.16 at most with the holes twice as far apart, at the same coverage (21 holes, in PBEsol); by 0.03 eV on average and 0.10 at most with a thicker slab (9 holes, in PBEsol); by 0.01 eV on average and 0.08 at most with a finer k-mesh (15 holes, in PBEsol); by 0.03 eV on average and 0.13 at most with a cutoff of 600 eV and exact projectors (9 holes, in r²SCAN). Between our thin slabs of one compound, the distance of the substrate's own lines from each other varies by up to about 0.4 eV (0.7 in SrTiO₃). No shift of a surface species from a free molecule was checked against measurements, and such a one also has the error of the face's vacuum level. The lines are for this coverage, and include the field of the species in the other cells. In three PBEsol tests outside metals, a quarter of the coverage moved a line by 0.14 to 0.37 eV, or 14 to 27% of the species' change to the vacuum level. A line also depends on its structure: bonds 0.02 Å shorter moved one molecule's Hf 4f by 0.22 eV.", "substrate": {"about": "Its own lines are of a hole on one atom near the clean slab's middle, which is only 5 Å under its outermost atoms, moved by their initial-state shifts to the mean of that element's atoms there.", "binding_energy_eV": {"Ga 2p3/2": {"r²SCAN": 1121.56, "HSE06": 1121.52, "PBEsol": 1121.49}, "N 1s": {"r²SCAN": 401.79, "HSE06": 401.79, "PBEsol": 402.08}}, "electronic_permittivity_in_the_slab's_middle_in_r²SCAN": 6.0, "change_of_the_vacuum_level_from_the_clean_face's_in_r²SCAN_eV": -1.05}, "lines": [{"line": "Si 2p3/2", "atom": "Si1", "which_is": "Si in SiH2I2, bonded to 2 H and 2 I", "atoms_like_it_with_itself": 1, "bond_lengths_ang": {"H": [1.47, 1.48], "I": [2.46, 2.46]}, "height_over_the_clean_face's_outermost_heavy_atom_ang": 3.2, "doubt": "Its energy was slow to settle, probably as electrons drifted into a level that the hole pulls down. So every functional's value may include some or all of that transfer, and a measured line may be split, or lie higher. ", "binding_energy_eV": {"r²SCAN": 107.53, "HSE06": 107.66, "PBEsol": 107.38}, "shifts": [{"from": "free SiH2I2's Si bonded to 2 H and 2 I", "eV": {"r²SCAN": -0.49, "HSE06": -0.42, "PBEsol": -0.59}, "initial-state_part_in_r²SCAN_eV": 1.04, "final-state_part_in_r²SCAN_eV": -1.53}], "in_r²SCAN": {"bader_charge_without_and_with_the_hole_e": [2.31, 0.97], "species'_gain_of_bader_electrons_with_the_hole": 0.31, "correction_for_the_hole's_images_already_included_eV": 3.63}}, {"line": "I 3d5/2", "atom": "I2", "which_is": "I in SiH2I2, bonded to Si, and to Ga of the surface", "atoms_like_it_with_itself": 2, "bond_lengths_ang": {"Si": [2.46], "surface Ga": [3.0]}, "height_over_the_clean_face's_outermost_heavy_atom_ang": 2.6, "binding_energy_eV": {"r²SCAN": 626.43, "HSE06": 626.44, "PBEsol": 626.34}, "shifts": [{"from": "free SiH2I2's I bonded to Si", "eV": {"r²SCAN": -0.21, "HSE06": -0.21, "PBEsol": -0.31}, "initial-state_part_in_r²SCAN_eV": 1.34, "final-state_part_in_r²SCAN_eV": -1.55}], "in_r²SCAN": {"bader_charge_without_and_with_the_hole_e": [-0.49, 0.09], "species'_gain_of_bader_electrons_with_the_hole": 0.22, "correction_for_the_hole's_images_already_included_eV": 3.63}}, {"line": "Ga 2p3/2", "atom": "Ga3", "which_is": "surface Ga bonded to 3 N, and to I of the species", "atoms_like_it_with_itself": 2, "bond_lengths_ang": {"N": [1.83, 1.91, 1.91], "species I": [3.0]}, "height_over_the_clean_face's_outermost_heavy_atom_ang": -0.2, "binding_energy_eV": {"r²SCAN": 1122.1, "HSE06": 1122.12, "PBEsol": 1121.98}, "shifts": [{"from": "the substrate's own line", "eV": {"r²SCAN": 0.54, "HSE06": 0.6, "PBEsol": 0.49}, "initial-state_part_in_r²SCAN_eV": 0.63, "final-state_part_in_r²SCAN_eV": -0.09}], "in_r²SCAN": {"bader_charge_without_and_with_the_hole_e": [1.5, 1.74], "correction_for_the_hole's_images_already_included_eV": 3.26}}], "agreement_of_the_functionals": {"shifts_whose_sign_they_agree_on": 3, "shifts_whose_sign_they_disagree_on": 0, "their_mean_span": "0.13 eV, or 32% of the shifts' mean size"}, "clean_face's_top_atoms'_binding_energies_in_r²SCAN_eV": ["Ga bonded to 3 N, 0.3 Å deep: 1122.21", "Ga bonded to 4 N, 0.8 Å deep: 1121.22"], "structure": {"about": "In Å, with z along the outward normal. The atoms with lines are numbered, and the rest of the species and the slab's nearest atoms follow.", "cell_ang": [[10.845, 0.0, 0.0], [-4.937, 9.095, 0.0], [0.0, 0.0, 24.0]], "atoms": ["Si1 0.00 0.00 0.00", "I2 2.38 -0.26 -0.59", "Ga3 -1.21 -1.11 -3.41", "H -0.09 0.17 1.46", "H -0.58 1.07 -0.83", "I -1.08 -2.13 -0.59", "N -2.07 0.49 -3.22", "N 0.57 -1.05 -4.10", "N -2.22 -2.56 -4.13", "N 0.71 2.00 -3.22", "Ga -3.75 0.27 -4.02", "Ga -0.97 1.78 -4.04", "Ga 1.59 0.41 -3.41", "Ga 0.25 -0.46 -5.99", "Ga -2.54 -1.97 -6.01", "Ga -4.01 -2.60 -3.50", "Ga 1.49 -2.75 -4.02", "Ga -1.30 -4.27 -4.04", "N 0.40 -4.07 -3.23", "N -3.47 -0.27 -5.96", "N -0.68 1.24 -5.96", "N -0.83 -1.79 -6.88"]}, "run_times": ["the ground state of a slab in VASP, in PBEsol and then r²SCAN and then HSE06, with its answer to a field (101 atoms): 1,427 s on 16 vCPUs (AMD EPYC).", "a core hole of a slab in VASP, in PBEsol and then r²SCAN and then HSE06, 3 runs (101 atoms): 720 to 1,111 s each on 16 vCPUs (AMD EPYC, Intel Xeon)."]}